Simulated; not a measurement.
{"formula": "CuIn2SeS3", "space_group": "P1", "property": "band gap", "method": {"name": "HSE06, without phonons or spin–orbit coupling", "program": "dft", "known_error": "In our tests on 44 magnetic insulators of 3d metals, HSE06 missed the measured gap, mostly an edge of absorption, by 0.7 eV on average, and was usually too wide."}, "notes": ["The least direct gap is taken within one spin.", "HSE06's band edges were sought on its k-mesh, at points where the ground state's bands lie at or near their edges, and where its own levels pointed to a narrower gap. So a place that symmetry doesn't fix is usually taken from those bands, and is only rough.", "HSE06 with spin–orbit coupling isn't set up here for magnets.", "Spin–orbit coupling, which is left out, may change this gap.", "Coordinates of k are in the reciprocal axes of the conventional cell."], "caution": "The crystal's structure or ground state is in some doubt; see the notes after the results.", "values": {"band_gap_eV": 0.17, "gap_type": "indirect", "valence_top_at": "Γ", "conduction_bottom_at": "zone-boundary point k = (0.5, 0, −0.5)", "least_direct_gap_eV": 0.57, "least_direct_gap_at": "near k = (0.16, −0.22, 0.01)", "band_gap_with_spin_orbit_eV": null, "sizes_of_the_largest_moments_within_atomic_spheres_μB": {"Cu": 0.48, "Se": 0.12}}, "structure": {"cell": {"a": 5.588, "b": 5.335, "c": 6.82, "alpha": 112.93, "beta": 113.13, "gamma": 89.88}, "sites": [["Cu", "1a", 0, 0, 0], ["In", "1a", 0.5069, 0.4831, 0.9938], ["In", "1a", 0.7524, 0.2291, 0.4928], ["Se", "1a", 0.1344, 0.654, 0.7268], ["S", "1a", 0.3534, 0.3514, 0.2422], ["S", "1a", 0.6292, 0.0709, 0.7427], ["S", "1a", 0.9039, 0.8533, 0.2407]], "relaxed_in": "r²SCAN", "starting_structure": "a calculated one from the Open Quantum Materials Database"}, "ground_state": {"method": "r²SCAN", "program": "dft", "energy_above_hull_meV_per_atom": 96, "band_gap_eV": 0.0, "magnetic_order": "ferromagnetic"}, "notes_on_the_results": {"notes": ["Both edges belong to the minority spin.", "The remaining notes are on the crystal's structure and ground state.", "DFT often gives a metal weak moments that the real one lacks, so this one's may not be real."]}, "run_times": {"this_property": ["HSE06 single point with band energies, 4 runs (7 atoms, 100 k-points, spin-polarised): from 68 s (bands at 15 k-points) to 88 s (bands at 14 k-points) on 16 vCPUs (AMD EPYC), summing to 5.3 min.", "PBEsol+U single point (7 atoms, 3×3×3 k-mesh, spin-polarised): 11 s on 4 vCPUs (AMD EPYC).", "HSE06 single point (7 atoms, 100 k-points, spin-polarised): 42 s on 16 vCPUs (AMD EPYC).", "Together these used 98 vCPU-minutes."]}}